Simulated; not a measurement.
{"formula": "BaAlSiH", "space_group": "P3m1", "property": "phonon spectrum", "method": {"name": "harmonic phonons by finite displacements in r²SCAN", "program": "The DFT code for the forces and phonopy 4.13 for the interpolation, with our own scripts for the force constants and sums", "known_error": "In our tests of r²SCAN on insulators without moments, the highest optical frequency at Γ, without any longitudinal shift, was typically 1.3% from the measured one (91 crystals) and the entropy at 298 K 1.2% (62), with nine in ten within about 6 and 4%, but one soft polar mode was 30% too low."}, "notes": ["The force constants are from frozen waves at 14 distinct wavevectors, on a superlattice that is at least 18 Å across.", "The LO–TO splitting is from Born charges and ε∞ found by perturbation theory with r²SCAN.", "The optical frequencies at Γ are without the shift of the longitudinal modes.", "The sums over the modes are given whether or not the crystal survives to each temperature, and leave out anharmonicity and thermal expansion.", "An instability between the calculated wavevectors could be missed, as could a weak one to a uniform strain.", "The Debye temperature is that of a Debye spectrum with the same mean frequency, and can lie far from the usual one, which rests on the sound waves.", "The dispersion's lines are in the reciprocal axes of the conventional cell, and run from Γ up to the wave that doubles the primitive cell. A point with * is interpolated, which is least sure for the lowest branches, and can make a real mode imaginary. At ζ = 0 the longitudinal modes have their shift for that direction."], "structure": {"cell": {"a": 4.318, "c": 5.257}, "sites": [["Ba", "1a", 0, 0, 0], ["Al", "1b", "1/3", "2/3", 0.4622], ["Si", "1c", "2/3", "1/3", 0.5419], ["H", "1b", "1/3", "2/3", 0.1338]], "relaxed_in": "r²SCAN", "starting_structure": "a calculated one from the Materials Project"}, "values": {"has_imaginary_modes": false, "highest_frequency_cm-1": 1375, "optical_frequencies_at_gamma_cm-1": [140, 140, 150, 247, 389, 389, 870, 870, 1309], "highest_longitudinal_frequency_at_gamma_cm-1": 1364, "frequencies_at_zone_boundary_cm-1": {"L": [74, 77, 101, 161, 165, 232, 321, 329, 357, 875, 909, 1303], "A": [76, 76, 108, 123, 123, 159, 253, 391, 391, 886, 886, 1375], "M": [83, 83, 109, 163, 163, 229, 319, 331, 358, 880, 920, 1310]}, "dispersion_cm-1": {"(ζ, 0, 0)": {"ζ = 0": [0, 0, 0, 140, 145, 150, 247, 389, 416, 870, 917, 1309], "ζ = 1/8*": [35, 38, 61, 145, 149, 159, 247, 382, 409, 872, 919, 1309], "ζ = 1/4*": [63, 64, 95, 153, 155, 195, 253, 369, 391, 876, 923, 1310], "ζ = 3/8*": [78, 78, 106, 160, 161, 223, 280, 361, 363, 880, 922, 1310], "ζ = 1/2": [83, 83, 109, 163, 163, 229, 319, 331, 358, 880, 920, 1310]}, "(ζ, ζ, 0)": {"ζ = 0": [0, 0, 0, 140, 145, 150, 247, 389, 416, 870, 917, 1309], "ζ = 1/6": [60, 79, 99, 154, 171, 201, 255, 364, 384, 876, 924, 1310], "ζ = 1/4*": [76, 86, 106, 162, 195, 225, 279, 338, 365, 880, 915, 1308], "ζ = 1/3": [80, 86, 104, 166, 206, 229, 301, 311, 361, 886, 901, 1307], "ζ = 1/2": [83, 83, 109, 163, 163, 229, 319, 331, 358, 880, 920, 1310]}, "(0, 0, ζ)": {"ζ = 0": [0, 0, 0, 140, 140, 185, 251, 389, 389, 870, 870, 1364], "ζ = 1/8*": [25, 25, 34, 138, 138, 182, 253, 389, 389, 870, 870, 1365], "ζ = 1/4*": [49, 49, 66, 134, 134, 175, 254, 390, 390, 874, 874, 1368], "ζ = 3/8*": [68, 68, 94, 127, 127, 165, 254, 391, 391, 882, 882, 1373], "ζ = 1/2": [76, 76, 108, 123, 123, 159, 253, 391, 391, 886, 886, 1375]}}, "density_of_states": {"bin_width_cm-1": 100, "percent_of_modes": [21, 22, 14, 17, 0, 0, 0, 0, 10, 6, 0, 0, 0, 8]}, "mean_frequency_cm-1": 407, "mean_frequency_by_element_cm-1": {"Ba": 91, "Al": 270, "Si": 247, "H": 1023}, "debye_temperature_of_the_mean_frequency_K": 782, "widest_gap_cm-1": 454, "branch_groups": [{"branches": 3, "range_cm-1": [0, 109], "kinetic_energy_percent": {"Ba": 92}}, {"branches": 3, "range_cm-1": [123, 232], "kinetic_energy_percent": {"Si": 52, "Al": 41}}, {"branches": 3, "range_cm-1": [247, 416], "kinetic_energy_percent": {"Al": 55, "Si": 44}}, {"branches": 2, "range_cm-1": [870, 926], "kinetic_energy_percent": {"H": 99}}, {"branches": 1, "range_cm-1": [1299, 1375], "kinetic_energy_percent": {"H": 98}}], "zero_point_energy_meV_per_atom": 75.8, "vibrational_free_energy_meV_per_atom": {"50 K": 75, "100 K": 73, "200 K": 59, "298 K": 38, "600 K": -60, "1000 K": -244}, "vibrational_entropy_J_per_K_mol_atoms": {"50 K": 2.6, "100 K": 7.9, "200 K": 17.1, "298 K": 23.9, "600 K": 38.1, "1000 K": 49.8}, "isochoric_heat_capacity_J_per_K_mol_atoms": {"50 K": 5.1, "100 K": 10.5, "200 K": 15.7, "298 K": 18.3, "600 K": 22.1, "1000 K": 23.7}, "isochoric_specific_heat_at_298_K_J_per_g_K": 0.378, "mean_on_site_force_constant_N_per_m": {"Ba": 79, "Al": 142, "Si": 118, "H": 65}, "rms_displacement_along_one_axis_at_298_K_Å": {"Ba": 0.093, "Al": 0.088, "Si": 0.092, "H": 0.149}, "rms_displacement_along_one_axis_at_0_K_Å": {"Ba": 0.039, "Al": 0.053, "Si": 0.054, "H": 0.133}, "rms_displacement_by_axis_at_298_K_Å": {"Ba": {"c": 0.099, "perpendicular to c": 0.089}, "Al": {"c": 0.093, "perpendicular to c": 0.085}, "Si": {"c": 0.112, "perpendicular to c": 0.08}, "H": {"c": 0.139, "perpendicular to c": 0.153}}}, "ground_state": {"method": "r²SCAN", "program": "dft", "energy_above_hull_meV_per_atom": 0, "magnetic_order": "none"}, "notes_on_the_results": {"notes": ["The zone's boundary is listed only where a wave doubles the cell. The softest mode there has 95% of its kinetic energy on Ba, and moves the atoms mostly along c. Ba moves furthest.", "The remaining notes are on the crystal's structure and ground state.", "At its size, the gap in r²SCAN is typically 20 to 40% too narrow, by our tests, and can be under half the real one."]}, "run_times": {"this_property": ["r²SCAN single point, 49 runs: from 7 s (4 atoms, 288 k-points) to 31 s (12 atoms, 96 k-points) on 4 vCPUs (AMD EPYC), summing to 14 min.", "r²SCAN single point, 62 runs (24 atoms, 48 k-points): 10 to 16 s each on 16 vCPUs (AMD EPYC), summing to 14 min.", "r²SCAN DFPT permittivity and Born charges with their ground state (4 atoms, 288 k-points, 972-point k-mesh for the density and further k-points of its own for the field's response): 45 s on 4 vCPUs (AMD EPYC).", "phonopy, phonon spectrum and thermal properties from given force constants (4 atoms): 2 s on 4 vCPUs (Intel Xeon).", "phonopy, phonon density of states from given force constants (4 atoms): 2 s on 4 vCPUs (Intel Xeon).", "phonopy, phonon dispersion from given force constants (4 atoms): 2 s on 4 vCPUs (Intel Xeon).", "Together these used 4.6 vCPU-hours."]}}